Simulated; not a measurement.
{"formula": "Sc2Zr5O13", "space_group": "R3", "property": "relaxed structure and formation energy", "method": {"name": "r²SCAN", "program": "dft", "known_error": "On oxides and halides in our tests, it missed measured formation enthalpies by 0.07 eV per atom and volumes by 1% on average. Its competing phases and elements may have used any of our builds. Put on one zero, their energies agreed within 0.13 meV per atom in nine of ten, but about one magnetic run in fifty ended in another state."}, "notes": ["A learned potential took the relaxation's first steps, and DFT finished it. No distortion of lower symmetry was looked for, except any that an order of spins or orbitals brings, so the crystal may be unstable against one.", "The hull is built from a list of measured and predicted phases of these elements, in the same method. Most of those were relaxed by a learned potential and then loosely by DFT, which in a few left the potential's cell as it was.", "In our tests the cohesive energies of 22 transition metals missed by 0.4 eV per atom on average, and a compound carries its elements' errors in proportion.", "A label such as Sc1 counts that element's sites, in the structure's order.", "The formation energy is relative to hcp Sc (ferromagnetic in r²SCAN, unlike the real metal; the moments lower that metal by about 40 meV per Sc atom), ω-Zr (lower in r²SCAN than its usual form) and O₂ molecules.", "Our list of phases has no other structure of this formula, so none was compared.", "The relaxed crystal is itself among the listed phases, one from the Materials Project.", "The gap in r²SCAN is typically 20 to 30% too narrow, by our tests."], "structure": {"cell": {"a": 9.57, "c": 17.37}, "sites": [["Sc", "3a", 0, 0, 0], ["Sc", "9b", 0.0394, 0.2648, 0.6652], ["Zr", "3a", 0, 0, 0.4978], ["Zr", "9b", 0.0356, 0.2266, 0.1703], ["Zr", "9b", 0.1041, 0.705, 0.9905], ["Zr", "9b", 0.1473, 0.7061, 0.4848], ["O", "3a", 0, 0, 0.1358], ["O", "3a", 0, 0, 0.8488], ["O", "9b", 0.0168, 0.8189, 0.4358], ["O", "9b", 0.0245, 0.1953, 0.2945], ["O", "9b", 0.0386, 0.2509, 0.791], ["O", "9b", 0.0728, 0.2387, 0.045], ["O", "9b", 0.1173, 0.7013, 0.8643], ["O", "9b", 0.1468, 0.4659, 0.2189], ["O", "9b", 0.1572, 0.6925, 0.3604], ["O", "9b", 0.1671, 0.7324, 0.6123]], "relaxed_in": "r²SCAN", "before_relaxation": {"source": "a calculated one from the Materials Project", "space_group": "R3", "cell": {"a": 9.68, "c": 17.586}, "sites": [["Sc", "3a", 0, 0, 0], ["Sc", "9b", 0.0411, 0.2658, 0.67], ["Zr", "3a", 0, 0, 0.5041], ["Zr", "9b", 0.0348, 0.2262, 0.1754], ["Zr", "9b", 0.1058, 0.7073, 0.9962], ["Zr", "9b", 0.1454, 0.7035, 0.4892], ["O", "3a", 0, 0, 0.1433], ["O", "3a", 0, 0, 0.8565], ["O", "9b", 0.0103, 0.8143, 0.4419], ["O", "9b", 0.0255, 0.1968, 0.3004], ["O", "9b", 0.0376, 0.2491, 0.7959], ["O", "9b", 0.0683, 0.2352, 0.0494], ["O", "9b", 0.1188, 0.7021, 0.8695], ["O", "9b", 0.1439, 0.4668, 0.2244], ["O", "9b", 0.1561, 0.6925, 0.3655], ["O", "9b", 0.1647, 0.7303, 0.6172]]}}, "values": {"formation_energy_eV_per_atom": -3.733, "energy_above_hull_meV_per_atom": 38, "cohesive_energy_eV_per_atom": 7.4, "band_gap_eV": 4.31, "gap_is_direct": false, "least_direct_gap_eV": 4.42, "density_g_per_cm3": 5.45, "volume_Å3_per_atom": 11.48, "magnetic_order": "none", "dimensions_of_bonding": 3, "is_polar": true, "nearest_neighbours_Å": {"Sc–O": 2.07, "Zr–O": 2.07}, "neighbours": {"Sc1": "8 O at 2.17 to 2.63 Å [ScO₈ cube]", "Sc2": "7 O at 2.07 to 2.27 Å", "Zr1": "6 O (3 at 2.08 and 3 at 2.11 Å) [ZrO₆ octahedron, angles 81 to 101°]", "Zr2, Zr3 and Zr4": "7 O at 2.07 to 2.24 Å [more O from 2.97 Å]", "O1": "3 Zr at 2.11 Å and 1 Sc at 2.36 Å", "O2": "3 Zr at 2.07 Å and 1 Sc at 2.63 Å", "O3": "3 Zr (1 at 2.08, 1 at 2.11 and 1 at 2.19 Å)", "O4": "3 Zr (1 at 2.17, 1 at 2.18 and 1 at 2.24 Å) and 1 Sc at 2.27 Å", "O5": "3 Zr (1 at 2.07, 1 at 2.14 and 1 at 2.22 Å) and 1 Sc at 2.19 Å", "O6, O9 and O10": "2 Zr at 2.12 to 2.23 Å and 2 Sc at 2.17 to 2.24 Å", "O7": "4 Zr at 2.11 to 2.23 Å", "O8": "1 Sc at 2.07 Å and 2 Zr at 2.08 and 2.16 Å"}, "shortest_distances_of_other_pairs_Å": {"Zr–Zr": 3.39, "Sc–Zr": 3.4, "Sc–Sc": 3.45}, "lowest_mixture_of_other_formulas": [{"formula": "ZrO2", "space_group": "P2_1/c", "share_of_atoms": 0.75, "formation_energy_eV_per_atom": -3.742, "structure_is_from": "the Materials Project"}, {"formula": "Sc2O3", "space_group": "Ia-3", "share_of_atoms": 0.25, "formation_energy_eV_per_atom": -3.857, "structure_is_from": "the Materials Project"}], "energy_above_that_mixture_meV_per_atom": 38}, "measured": ["Measured on Sc2Zr5O13 (R-3): density 5420 kg/m³."], "notes_on_the_results": {"notes": ["Through its 8 O, Sc1 shares edges with 3 Sc and 9 Zr. Through its 7 O, Sc2 shares edges with 1 Sc and 7 Zr, and corners with 2 Sc and 2 Zr. Through its 6 to 7 O, each Zr shares edges with 0 to 4 Sc and 0 to 5 Zr, and corners with 0 to 3 Sc and 3 to 9 Zr.", "No moments survive from a start with parallel spins.", "The band gap is indirect, from the zone-boundary point k = (0, 0, 1.5) to the zone-boundary point k = (0.5, 0, 0.5). The least direct gap lies at a point near k = (0.5, −0.09, 0.21). Here k is in the reciprocal axes of the conventional cell."]}, "run_times": {"relaxation_and_ground_state": ["The learned potential PET-MAD, first guess at the structure, which DFT may not use (40 atoms): 12 s on 4 vCPUs (Intel Xeon).", "r²SCAN single point (40 atoms, 3×3×3 k-mesh, spin-polarised): 72 s on 4 vCPUs (Intel Xeon Platinum 8488C).", "r²SCAN single point (40 atoms, 80 k-points): 10 s on 16 vCPUs (AMD EPYC 9R45).", "r²SCAN relaxation (40 atoms, 3×3×3 k-mesh, 6 steps): 49 s on 4 vCPUs (Intel Xeon 6975P-C).", "r²SCAN single point with band energies, 3 runs (40 atoms, 3×3×3 k-mesh): from 79 s (bands at 15 k-points) to 5.5 min (bands at 45 k-points) on 4 vCPUs, summing to 8.8 min.", "r²SCAN single point with band energies (40 atoms, 3×3×3 k-mesh, bands at 42 k-points): 4 s on one H100 GPU.", "Together these used 47 vCPU-minutes and 4 s of an H100."]}}